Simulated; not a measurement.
{"formula": "PrErH2Cl4", "space_group": "P-6m2", "property": "point defect", "of": {"defect": "interstitial Cl"}, "method": {"name": "HSE06 supercell at one k-point, with the atoms held where r²SCAN+rVV10 left them after a search in PBEsol, and corrected for its size", "program": "VASP 6.6.1, with our DFT code for the band gap and the permittivities, and pydefect 0.10.1 for the correction"}, "notes": ["Charges from +1 to −1 were calculated, in a supercell of 56 atoms whose images lie 10.1 Å apart. There, at one mean-value k-point, away from Γ, VASP relaxed nine defect structures with PBEsol, and then, with r²SCAN+rVV10, the best at each charge that the defect held. A relaxation stops, often at its first step in the second functional, once it is predicted to gain under 4 meV more in the first or 8 meV in the second, and that gain is counted. One that runs out of steps may have up to 50 meV left. The size correction (after Kumagai and Oba) uses a static permittivity of 3.8 to 8.7 by axis.", "VASP then ran HSE06 on three of the defect's structures and on the perfect cell, with the atoms held. Those are the states that were stable in r²SCAN or might become so, and the hybrid hasn't tested any other charge. The valence-band top is the perfect cell's highest level, moved by r²SCAN's step from its k-point to the true top, and the gap of 5.0 eV is HSE06's by our DFT code. The 4f electrons of Pr and Er are held in the core, so any band edge, level or trapping that they would bring is left out.", "Only its likeliest places were calculated, so a lower one may have been missed. Only the nearest neighbours are listed, so longer bonds may be left out.", "The remaining notes are on the crystal's structure and ground state.", "Pr and Er are calculated as trivalent, with their 4f electrons held in the core, so those moments and levels are left out. Their PAW files are pslibrary's, regenerated with an added f projector that was set by agreement with VASP.", "The gap in r²SCAN+rVV10 is usually too narrow, but the 4f levels that are left out, above all Pr's and Tb's, can really lie inside a wide gap, and make the real one narrower still."], "caution": "Some of these results are doubtful; see the notes after them.", "values": {"host_band_gap_eV": 5.0, "stable_charges": [1, -1], "transition_levels": [{"charges": "+1/-1", "above_valence_band_eV": 2.65, "below_conduction_band_eV": 2.34}]}, "structure": {"cell": {"a": 3.813, "c": 12.943}, "sites": [["Pr", "1a", 0, 0, 0], ["Er", "1b", 0, 0, 0.5], ["H", "1c", "1/3", "2/3", 0], ["H", "1f", "2/3", "1/3", 0.5], ["Cl", "2h", "1/3", "2/3", 0.3691], ["Cl", "2i", "2/3", "1/3", 0.1424]], "relaxed_in": "r²SCAN+rVV10", "starting_structure": "a calculated one from the Open Quantum Materials Database"}, "ground_state": {"method": "r²SCAN+rVV10", "program": "our DFT code", "energy_above_hull_meV_per_atom": 31, "magnetic_order_without_4f_moments": "none"}, "notes_on_the_results": {"notes": ["As the Fermi level rises through the gap, the defect's charge goes from +1 to −1. (+1/−1) lies 2.65 eV above the valence-band top and 2.34 eV below the conduction-band bottom. It takes more than one electron at once (negative U), and there the charge 0 lies 1.25 eV higher.", "Counting from the valence-band top, the study from r²SCAN+rVV10's energies, in the same gap, has (+1/−1) at 2.54 eV.", "At a charge of −1, it has 1 Er at 2.65 Å, 1 Pr at 2.93 Å and 6 Cl at 2.99 to 3.06 Å. At a charge of +1, it has 3 Er at 2.59 to 2.81 Å and 3 Cl at 2.89 to 2.98 Å, and one H atom has moved 4.6 Å off its site.", "At a charge of +1 at least one starting structure didn't settle, or rearranged the whole cell, and is left out.", "HSE06 often makes so wide a gap too narrow, by a few tenths of an eV or, in the widest, by over 2 eV, so levels may lie further from one edge or both than is given, and one just inside the true gap may be missed."], "on_the_method": {"known_error": "This sort of defect wasn't checked systematically, but donors' levels deeper than 0.1 eV were 0.3 eV from measured ones on average, and anion vacancies' 0.5 eV."}}, "run_times": {"this_property": ["Our DFT code, r²SCAN single point, 2 runs (8 atoms): 4 s (72 k-points) and 5 s (300 k-points) on 4 vCPUs (AMD EPYC).", "Our DFT code, r²SCAN single point with band energies, 3 runs (8 atoms): from 8 s (72 k-points, bands at 8 k-points) to 15 s (72 k-points, bands at 64 k-points) on 4 vCPUs (Intel Xeon), summing to 31 s.", "Our DFT code, HSE06 single point with band energies (8 atoms, 50 k-points, bands at 1 k-point): 13 s on 16 vCPUs (AMD EPYC).", "Our DFT code, r²SCAN DFPT Γ-point phonons, permittivity and Born charges with their ground state (8 atoms, 72 k-points, 72-point k-mesh for the field's response in a reduced basis, 200-point k-mesh for the sum of the electric susceptibility): 1.7 min on 4 vCPUs (AMD EPYC).", "pydefect, finite-size charge corrections, 12 runs: 2 to 3 s each on 4 vCPUs, summing to 27 s.", "Its runs, timed or not, include those on the perfect crystal, and the semilocal search for the defect's structures."]}}